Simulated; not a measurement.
{"formula": "Li2CaRuF8", "space_group": "Cmmm", "property": "Bader charges", "method": {"name": "r²SCAN, with Bader's analysis of the density", "program": "our DFT code", "known_error": "In our tests on over 100 crystals, our DFT code's and VASP's mean charges of an element differed by 0.01 e in the median, and by about 0.3 e at most, in perchlorates, where our DFT code's match a calculation with all the electrons."}, "notes": ["Sites are numbered by element in the order of the structure's list, and are given only where an element's atoms differ by 0.05 e or more.", "A Bader charge is not an oxidation state: in a salt it's usually smaller, and in an alloy it also counts how the atoms share the space.", "Our own script averages the atoms' charges, and gives any maximum of the density on a bond between two like atoms of a non-metal or metalloid to those atoms.", "The remaining notes are on the crystal's structure and ground state.", "r²SCAN can choose the wrong magnetic order, or give one to a crystal that really has none."], "caution": "The crystal's structure or ground state is in some doubt; see the notes after the results.", "structure": {"cell": {"a": 6.351, "b": 6.893, "c": 6.761}, "sites": [["Li", "4k", 0, 0, 0.2076], ["Ca", "2b", 0.5, 0, 0], ["Ru", "2c", 0.5, 0, 0.5], ["F", "4i", 0, 0.1844, 0], ["F", "4j", 0, 0.2293, 0.5], ["F", "8o", 0.2947, 0, 0.283]], "relaxed_in": "r²SCAN", "starting_structure": "a calculated one from the Alexandria database"}, "values": {"mean_charges_e": {"Li": 0.92, "Ca": 1.69, "Ru": 2.21, "F": -0.72}, "charges_of_unlike_sites_e": {"F1": -0.87, "F2": -0.61, "F3": -0.7}, "mean_basin_volumes_Å3": {"Li": 3.1, "Ca": 11.9, "Ru": 10.6, "F": 14.9}}, "ground_state": {"method": "r²SCAN", "program": "our DFT code", "energy_above_hull_meV_per_atom": 68, "magnetic_order": "antiferromagnetic"}, "notes_on_the_results": {"notes": ["The remaining notes are on the crystal's structure and ground state.", "Without a U, the gap in r²SCAN of a compound with moments on an open d shell can be several times too narrow.", "The ground state leaves out spin–orbit coupling, which is strong on Ru, and can change or remove the moments, and with them the order and any gap."]}, "run_times": {"this_property": ["Our DFT code, r²SCAN single point with Bader charges (24 atoms, 128 k-points, spin-polarised): 22 s on 16 vCPUs (Intel Xeon)."]}}